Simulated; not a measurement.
{"formula": "MnPtAu6", "space_group": "C2/m", "property": "magnetocrystalline anisotropy and orbital moments", "method": {"name": "r²SCAN with spin–orbit coupling, in the projected form, by second variation, summed by tetrahedra", "program": "dft", "known_error": "On 20 ferromagnetic metals in our tests, given their measured structures and orders, it had the measured easy direction for 16 and the anisotropy constant within a factor of two for 10, but another order can reverse its sign. r²SCAN has no unique form for spins that can tilt. On 60 random magnets with small cells, in the DFT code but with smearing, older PAW data and coarser k-meshes, the spin–orbit part in its multicollinear form, which we trust less, differed from the projected form's by a median of 21%, and had the other sign for 6. In the projected form, second variation came within 10% of self-consistent runs for 56 of the 58 of those that had both."}, "notes": ["With so heavy an element, second variation can be a third off a self-consistent result.", "The anisotropy is for 0 K, and includes the dipolar energy. We haven't tested the orbital moments against measurements.", "An element's sites are numbered as they come in the structure.", "The remaining notes are on the crystal's structure and ground state.", "r²SCAN can give a metal moments that are too large, or that the real one lacks, and can choose the wrong order."], "caution": "Some of these results are doubtful; see the notes after them.", "structure": {"cell": {"a": 9.087, "b": 4.081, "c": 8.197, "beta": 117.06}, "sites": [["Mn", "2a", 0, 0, 0], ["Pt", "2c", 0, 0, 0.5], ["Au", "4i", 0.2479, 0, 0.3732], ["Au", "4i", 0.2511, 0, 0.8751], ["Au", "4i", 0.4991, 0, 0.2466]], "relaxed_in": "r²SCAN", "starting_structure": "a calculated one from the Alexandria database"}, "values": {"anisotropy_constant_MJ_per_m3": 0.077, "anisotropy_energy_meV_per_magnetic_atom": 0.065, "easy_axis": "[1 0 −0.06]", "hard_axis": "[0.45 0 1]", "direction_is_clear_of_the_k_point_error": false, "spin_magnetisation_T": 0.38, "orbital_moments_μB": {"spins along [1 0 −0.06]": {"Pt": 0.019, "Au1": 0.01, "Au2": 0.013, "Au3": 0.007}, "spins along b": {"Pt": 0.002, "Au1": 0.009, "Au2": 0.015, "Au3": 0.006}}}, "ground_state": {"method": "r²SCAN", "program": "dft", "energy_above_hull_meV_per_atom": 86, "magnetic_order": "ferromagnetic"}, "notes_on_the_results": {"notes": ["Spin–orbit coupling is added to the collinear state by second variation. In r²SCAN the spin moments within atomic spheres are Mn 4.33, Au2 0.04 μB.", "The easiest direction comes out as [1 0 −0.06]. Spins along b cost 0.065 meV per magnetic atom more, and along [0.45 0 1], the hardest, 0.359. The barrier between the first two is K = 0.077 MJ/m³, to within about 0.083 from the k-points and how they are summed. K is too near its error, so which direction is easier isn't settled.", "In meV per magnetic atom, the energy along b less that along [1 0 −0.06] is made of +0.076 from spin–orbit coupling in second variation with smearing, +0.004 from removing the smearing and −0.015 from the dipolar fields between the atoms (without a sample's shape). Half the change in each element's spin–orbit energy is Mn +0.057, Pt +0.102, Au −0.026. That splits what two elements cause together equally between them, and would add up to the first part if second order were exact. Here the shares add up to +0.133, which is far from it, so they are at best a rough guide to which element causes the anisotropy.", "Orbital moments are means over a site's atoms, projected on orthogonalised (Löwdin) atomic orbitals, in second variation, and positive where parallel to the atom's spin.", "The anisotropy field 2|K|/M would be 0.50 T and the hardness 0.81, but no field, magnetic hardness or energy product is given as a value, since K's sign isn't settled.", "The dipolar part is summed over the spin density of the run without spin–orbit coupling. It leaves out each atom's field on itself, taking an atom to be all the points that lie nearest to it.", "In its projected form, r²SCAN sees the spin density only along the direction that is being tested, so a tilt of the spins away from that direction has no exchange field.", "The finest k-mesh has 7,776 points. The directions' energies are summed on it by tetrahedra, which have no smearing but converge more slowly with the k-mesh. The density, the spin and orbital moments and the elements' shares have a Gaussian smearing of 0.1 eV. The PAW data and the cutoff, of 627 eV, are the defaults of the DFT code."]}, "run_times": {"this_property": ["r²SCAN single point (8 atoms, 288 k-points, spin-polarised): 26 s on 8 vCPUs (Intel Xeon).", "NumPy and SciPy, dipolar sum over the spin density: 3 s on 8 vCPUs (Intel Xeon).", "r²SCAN single point with force-theorem magnetic anisotropy, continued from the converged state, 2 runs (8 atoms, 288 k-points, spin-polarised): 4.0 min (2,304-point k-mesh for the non-self-consistent bands) and 11 min (7,776-point k-mesh for the non-self-consistent bands) on 8 vCPUs (Intel Xeon).", "Together these used 2.1 vCPU-hours."]}}